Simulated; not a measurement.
{"formula": "ZnTa2O6", "space_group": "P4_2/mnm", "property": "vacancy", "of": {"defect": "Zn vacancy", "charge": 0}, "method": {"name": "r²SCAN supercell, relaxed in a fixed cell", "program": "dft", "known_error": "In 25 pure metals the vacancy's energy was 0.3 eV from the measured one on average and up to 1.1 eV off, and five vacancies other than O's in compounds with a gap were 0.2 to 1.1 eV too low; no alloy or metallic compound was checked, and of magnetic compounds only two oxides, whose O vacancies were 0.3 and 0.9 eV too high."}, "notes": ["It is in a supercell of 90 atoms that repeats every 10.3 Å.", "In the compound the chemical potential of Zn is at most its element's, and wherever it is lower, the vacancy costs less by as much.", "Only the neutral defect was calculated, though in a crystal with a gap a charged one may cost less.", "The values leave out spin–orbit coupling.", "The remaining notes are on the crystal's structure and ground state.", "In a wide-gap oxide of Ti, V, Nb, Ta, Mo or W, the gap in r²SCAN is typically 0 to 15% below the measured edge of absorption, by our tests."], "caution": "Some of these results are doubtful; see the notes after them.", "structure": {"cell": {"a": 4.739, "c": 9.188}, "sites": [["Zn", "2a", 0, 0, 0], ["Ta", "4e", 0, 0, 0.332], ["O", "4f", 0.3109, 0.3109, 0], ["O", "8j", 0.2957, 0.2957, 0.323]], "relaxed_in": "r²SCAN", "starting_structure": "a calculated one from the Materials Cloud three-dimensional crystals database, as copied in the data set Massive Atomic Diversity"}, "values": {"formation_energy_with_its_atom_put_in_its_element_eV": 6.07, "the_same_with_no_atom_moved_eV": 7.37, "element_as": "hcp Zn (space group P6_3/mmc)", "change_of_net_moment_muB": 0.0}, "ground_state": {"method": "r²SCAN", "program": "dft", "energy_above_hull_meV_per_atom": 7, "magnetic_order": "none"}, "notes_on_the_results": {"notes": ["Relaxing moves the nearest atoms: 6 O by 0.10 Å outwards on average.", "The crystal's gap in r²SCAN is 3.45 eV, and the vacancy leaves 2.0 holes in the valence band or near it. Electrons or holes crowd the band of so small a cell, and an estimate of that, 0.39 eV, has been taken off the energy. Even so, the vacancy's energy can lie 0.5 eV from a lone one's.", "Many real oxides, nitrides and halides trap a hole on one or two anions beside a cation's vacancy, and a functional without exact exchange tends to spread it. So such a vacancy's empty levels may lie much deeper in the gap, and nothing here shows that it is a shallow acceptor.", "A learned potential (PET-OMat) gave DFT its first guess, and found no other low minimum by pushing the atoms around this vacancy. Three further starting structures for DFT had a new bond between two of the vacancy's anions. Those gave no clearly lower form. Also relaxed: the same site from a starting structure with bonded anions, 0.59 eV higher (its largest move is O's 1.15 Å and its shortest new contact is O–O at 1.45 Å); the same site from a starting structure with bonded anions, 1.25 eV higher (its largest move is O's 1.56 Å, its shortest new contact is O–O at 1.44 Å and its highest filled level lies about 0.7 eV above the valence band); the same site from a starting structure with bonded anions, 1.93 eV higher (its largest move is O's 0.93 Å, its shortest new contact is O–O at 1.44 Å and its highest filled level lies about 0.6 eV above the valence band).", "The remaining notes are on the crystal's structure and ground state.", "The crystal lies 7 meV per atom above another structure of this formula, a measured one (COD 2002311) in space group Pbcn."]}, "run_times": {"this_property": ["The learned potential PET-OMat, relaxations of a supercell with a vacancy (89 atoms, 1 defect position): 54 s on 16 vCPUs (Intel Xeon).", "r²SCAN relaxation in a fixed cell, 6 runs (8 k-points): from 33 s (89 atoms, 5 steps) to 2.9 min (89 atoms, 16 steps) on 16 vCPUs (AMD EPYC), summing to 7.4 min.", "r²SCAN single point, 11 runs (89 atoms, spin-polarised): from 47 s (8 k-points) to 90 s (18 k-points) on 16 vCPUs, summing to 12 min.", "r²SCAN single point, 2 runs (18 atoms): 12 s (40 k-points) and 18 s (90 k-points) on 4 vCPUs (AMD EPYC).", "Together these used 5.4 vCPU-hours.", "Its runs, timed or not, include those on the perfect crystal, but not any shared ones behind its element's energy."]}}